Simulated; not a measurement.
{"formula": "TiMo2CoP4", "space_group": "P-3m1", "property": "relaxed structure and formation energy", "method": {"name": "r²SCAN", "program": "dft", "known_error": "On compounds other than oxides and halides in our tests, it missed measured formation enthalpies by 0.06 eV per atom and volumes by 1.6% on average. Its competing phases and elements may have used any of our builds. Put on one zero, their energies agreed within 0.13 meV per atom in nine of ten, but about one magnetic run in fifty ended in another state."}, "notes": ["A learned potential took the relaxation's first steps, and DFT finished it. No distortion of lower symmetry was looked for, except any that an order of spins or orbitals brings, so the crystal may be unstable against one.", "The hull is built from a list of measured and predicted phases of these elements, in the same method. Most of those were relaxed by a learned potential and then loosely by DFT, which in a few left the potential's cell as it was.", "In our tests the cohesive energies of 22 transition metals missed by 0.4 eV per atom on average, and a compound carries its elements' errors in proportion.", "The states at the Fermi level are averaged over about 0.1 eV.", "A label such as P1 counts that element's sites, in the structure's order.", "Our list of phases has no other structure of this formula, so none was compared.", "r²SCAN puts the magnetic metals Cr, Fe and Co too low in energy beside many of their compounds, so one that has been made can seem unstable, most of all where that element is among its competing phases. In our tests, the formation energies of CoSb, Co₂P, Zr₂Co, HfCo₂, FeGe, FeSi and Cr₃Si lay about 0.1 to 0.2 eV per atom above measured ones, but those of Pt's alloys with Cr or Fe (CrPt₃, FePt, FePt₃ and Fe₃Pt) lay about as far below."], "values": {"formation_energy_eV_per_atom": -0.792, "energy_above_hull_meV_per_atom": 41, "cohesive_energy_eV_per_atom": 5.07, "band_gap_eV": 0.0, "states_at_fermi_level_per_eV_per_atom": 0.56, "unenhanced_sommerfeld_coefficient_mJ_per_K2_per_mol_of_atoms": 1.32, "density_g_per_cm3": 6.29, "volume_Å3_per_atom": 13.95, "magnetic_order": "none", "dimensions_of_bonding": 3, "is_polar": false, "nearest_neighbours_Å": {"Co–P": 2.25, "Mo–P": 2.45, "Ti–P": 2.5}, "neighbours": {"Ti": "6 P at 2.50 Å, 2 Mo at 3.23 Å and 6 Ti at 3.28 Å [TiP₆ octahedron, angles 82 to 98°]", "Mo": "6 P (3 at 2.45 and 3 at 2.47 Å), 1 Co at 2.77 Å, 1 Ti at 3.23 Å and 6 Mo at 3.28 Å [MoP₆ trigonal prism]", "Co": "6 P at 2.25 Å and 2 Mo at 2.77 Å [CoP₆ octahedron, angles 86 to 94°]", "P1": "3 Mo at 2.47 Å and 3 Ti at 2.50 Å", "P2": "3 Co at 2.25 Å and 3 Mo at 2.45 Å"}, "shortest_distances_of_other_pairs_Å": {"Co–Co": 3.28}, "lowest_mixture_of_other_formulas": [{"formula": "MoP", "space_group": "P-6m2", "share_of_atoms": 0.5, "formation_energy_eV_per_atom": -0.709, "structure_is_from": "the Materials Project"}, {"formula": "TiCoP", "space_group": "Pnma", "share_of_atoms": 0.25, "formation_energy_eV_per_atom": -1.132, "structure_is_from": "the Materials Project"}, {"formula": "CoP3", "space_group": "Im-3", "share_of_atoms": 0.167, "formation_energy_eV_per_atom": -0.511, "structure_is_from": "the Materials Project"}, {"formula": "TiP", "space_group": "P6_3/mmc", "share_of_atoms": 0.083, "formation_energy_eV_per_atom": -1.314, "structure_is_from": "the Materials Project"}], "energy_above_that_mixture_meV_per_atom": 41}, "structure": {"cell": {"a": 3.278, "c": 11.986}, "sites": [["Ti", "1a", 0, 0, 0], ["Mo", "2c", 0, 0, 0.2691], ["Co", "1b", 0, 0, 0.5], ["P", "2d", "1/3", "2/3", 0.1363], ["P", "2d", "1/3", "2/3", 0.3992]], "relaxed_in": "r²SCAN", "before_relaxation": {"source": "a calculated one from the Open Quantum Materials Database", "space_group": "P-3m1", "cell": {"a": 3.279, "c": 12.045}, "sites": [["Ti", "1a", 0, 0, 0], ["Mo", "2c", 0, 0, 0.2685], ["Co", "1b", 0, 0, 0.5], ["P", "2d", "1/3", "2/3", 0.1355], ["P", "2d", "1/3", "2/3", 0.3986]]}}, "notes_on_the_results": {"notes": ["Through its 6 P, Ti shares faces with 2 Mo, edges with 6 Ti, and corners with 12 Mo. Through its 6 P, Mo shares faces with 1 Ti and 1 Co, edges with 6 Mo, and corners with 6 Ti and 6 Co. Through its 6 P, Co shares faces with 2 Mo, edges with 6 Co, and corners with 12 Mo.", "The formation energy is relative to ω-Ti (lower in r²SCAN than its usual form), bcc Mo, ferromagnetic fcc Co (lower in r²SCAN than its usual form) and black P (measured enthalpies usually start from red P or else from white P, which lies higher).", "No lower state came from starting with parallel or opposed spins."]}, "run_times": {"relaxation_and_ground_state": ["The learned potential PET-OMat, first guess at the structure, which DFT may not use (8 atoms): 12 s on 4 vCPUs (AMD EPYC).", "r²SCAN single point, 8 runs (8 atoms): from 6 s (324 k-points, light settings) to 13 s (972 k-points) on 4 vCPUs (AMD EPYC), summing to 75 s.", "r²SCAN single point, 6 runs (16 atoms, spin-polarised, light settings): from 11 s (216 k-points) to 22 s (288 k-points) on 16 vCPUs (AMD EPYC), summing to 92 s.", "r²SCAN relaxation (8 atoms, 432 k-points, 6 steps): 10 s on 16 vCPUs (AMD EPYC).", "r²SCAN single point with band energies (8 atoms, 576 k-points, bands at 230 k-points): 7 s on 16 vCPUs (AMD EPYC).", "Together these used 35 vCPU-minutes."]}}